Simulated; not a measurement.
{"formula": "Zn2ScAsO6", "space_group": "C2/c", "property": "effective masses", "method": {"name": "r²SCAN without spin–orbit coupling or phonons, as the bare bands' conductivity masses, averaged over each edge's carriers at 300 K", "program": "The DFT code and BoltzTraP2 26.3.1", "known_error": "We have no test on bands as narrow as its holes', whose masses depend strongly on the functional, and whose real carriers often hop as small polarons, while in our tests the electrons' masses of 12 semiconductors were 8% off HSE06's."}, "notes": ["A carrier's mass is the harmonic mean over directions.", "The distance to the next band is the least at one k-point, among the states within 0.1 eV of the edge.", "The remaining notes are on the crystal's structure and ground state.", "The gap in r²SCAN is typically 20 to 30% too narrow, by our tests."], "structure": {"cell": {"a": 9.405, "b": 8.926, "c": 5.298, "beta": 97.2}, "sites": [["Zn", "8f", 0.1794, 0.0943, 0.295], ["Sc", "4e", 0, 0.4072, 0.25], ["As", "4e", 0, 0.7702, 0.25], ["O", "8f", 0.1019, 0.2495, 0.0615], ["O", "8f", 0.1092, 0.3991, 0.6298], ["O", "8f", 0.1235, 0.0995, 0.6406]], "relaxed_in": "r²SCAN", "starting_structure": "a calculated one from the Alexandria database"}, "values": {"electron_mass_mₑ": 0.39, "electron_masses_by_direction_mₑ": {"at 18° from [10−1]": 0.36, "along b": 0.38, "at 13° from [101]": 0.42}, "electron_density_of_states_mass_mₑ": 0.38, "effective_density_of_conduction_states_at_300_K_per_cm3": 5.8e+18, "conduction_bottom_at": "Γ", "distance_to_the_next_conduction_band_eV": 1.37, "hole_mass_mₑ": 3.0, "hole_masses_by_direction_mₑ": {"at 4° from the normal to the bc plane": 1.3, "along b": 8.4, "at 4° from c": 8.5}, "hole_density_of_states_mass_mₑ": 11, "effective_density_of_valence_states_at_300_K_per_cm3": 8.7e+20, "valence_top_at": "Γ", "distance_to_the_next_valence_band_eV": 0.0}, "ground_state": {"method": "r²SCAN", "program": "dft", "energy_above_hull_meV_per_atom": 70, "magnetic_order": "none"}, "run_times": {"this_property": ["r²SCAN single point with band energies, 5 runs (20 atoms, 48 k-points): from 11 s (bands at 78 k-points) to 15 s (bands at 320 k-points) on 16 vCPUs (AMD EPYC), summing to 65 s.", "r²SCAN single point with band energies (20 atoms, 48 k-points, bands at 1 k-point): 10 s on 4 vCPUs (AMD EPYC).", "BoltzTraP2, band interpolation and Boltzmann transport (20 atoms, 7 bands, 602 irreducible k-points): 11 s on 4 vCPUs (AMD EPYC).", "Together these used 19 vCPU-minutes."]}}